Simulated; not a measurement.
{"formula": "Co5MnO12", "space_group": "C2/m", "property": "band gap and magnetic moments under pressure", "method": {"name": "r²SCAN+U+rVV10 (U = 2.3 eV on Co and 1.7 eV on Mn), from cells of slightly less and more volume with the shape and atoms relaxed, at 0 K", "program": "dft", "known_error": "In our tests of r²SCAN on nine mostly stiff crystals without moments, the gap's dE/d ln V was on average 1.0 eV from the measured one and its dE/dP 7 meV per GPa, though a soft crystal's error per GPa can be many times that, and those tests say nothing of a magnet's slopes."}, "notes": ["Its molecules, chains or layers are only weakly bound to one another, so the modulus, and any slope per GPa, is rough.", "The remaining notes are on the crystal's structure and ground state.", "In our tests on oxides, the gap in r²SCAN with a U missed measured ones by 0.5 eV on average, and was about as often too wide as too narrow.", "r²SCAN+U+rVV10 can choose the wrong magnetic order, or give one to a crystal that really has none."], "structure": {"cell": {"a": 4.902, "b": 8.388, "c": 8.879, "beta": 79.06}, "sites": [["Co", "2a", 0, 0, 0], ["Co", "4g", 0, 0.3333, 0], ["Co", "4h", 0, 0.1667, 0.5], ["Mn", "2d", 0, 0.5, 0.5], ["O", "4i", 0.2022, 0, 0.392], ["O", "4i", 0.3695, 0, 0.8935], ["O", "8j", 0.1306, 0.1666, 0.1062], ["O", "8j", 0.2053, 0.331, 0.392]], "relaxed_in": "r²SCAN+U+rVV10 (U = 2.3 eV on Co and 1.7 eV on Mn)", "starting_structure": "a calculated one from the Materials Project"}, "values": {"gap_slope_with_pressure_meV_per_GPa": -33.2, "gap_slope_with_log_volume_eV": 1.52, "least_direct_gap_slope_with_log_volume_eV": null, "log_moment_slope_with_log_volume": 0.2, "hydrostatic_bulk_modulus_GPa": 45.8}, "ground_state": {"method": "r²SCAN+U+rVV10", "program": "dft", "energy_above_hull_meV_per_atom": 183, "band_gap_eV": 1.35, "magnetic_order": "antiferromagnetic"}, "notes_on_the_results": {"notes": ["With 2% less and more volume (steps of 0.02 in ln V), and the shape and atoms relaxed, in the same magnetic order, the pressure changes by +1.03 and −0.80 GPa, which is a bulk modulus of 45.8 GPa. Each 1% of volume changes a by 0.04%, b by 0.07% and c by 0.85%, and the angles too.", "The r²SCAN+U+rVV10 gap changes by −31 meV when squeezed and by +30 meV when stretched, so dE/d ln V is 1.52 eV and dE/dP is −33.2 meV per GPa.", "The least direct gap is given no slope, since the cell folds the bands of a smaller one.", "The integral of the spin density's size, which is 0.54 μB per atom, changes by −0.41% when squeezed and by +0.39% when stretched, so d ln m/d ln V is 0.20."]}, "run_times": {"this_property": ["r²SCAN+U+rVV10 relaxation in a fixed cell, 7 runs (36 atoms, 126 k-points, spin-polarised): from 53 s (1 step) to 2.6 min (4 steps) on 16 vCPUs (Intel Xeon), summing to 13 min.", "r²SCAN+U+rVV10 single point with band energies, 3 runs (36 atoms, 126 k-points, spin-polarised): from 74 s (bands at 56 k-points) to 1.9 min (bands at 58 k-points) on 16 vCPUs (Intel Xeon), summing to 4.5 min.", "Together these used 4.8 vCPU-hours."]}}